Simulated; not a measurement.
{"formula": "ScPtBi", "space_group": "F-43m", "property": "plasma frequency and Fermi velocity", "method": {"name": "r²SCAN", "program": "The DFT code and BoltzTraP2 26.3.1", "known_error": "In our tests on 28 metals, its plasma frequencies missed the measured ones by 13% in the median and were mostly too high, most of all in the magnets Fe and FeSn, at 1.7 and 2.6 times the measured."}, "caution": "Some of these results are doubtful; see the notes after them.", "values": {"plasma_frequency_eV": null, "rms_fermi_velocity_1e5_m_per_s": null, "resistivity_times_mean_free_path_1e-16_ohm_m2": null}, "structure": {"cell": {"a": 6.487}, "sites": [["Sc", "4a", 0, 0, 0], ["Pt", "4c", 0.25, 0.25, 0.25], ["Bi", "4b", 0.5, 0.5, 0.5]], "relaxed_in": "r²SCAN", "starting_structure": "a calculated one, made by putting other elements into a structure from the Materials Project or the Crystallography Open Database and relaxing it with the learned potential PET-OMat"}, "ground_state": {"method": "r²SCAN", "program": "dft", "energy_above_hull_meV_per_atom": 0, "magnetic_order": "none"}, "notes_on_the_results": {"notes": ["BoltzTraP2 interpolated the bands from 624 irreducible k-points. The sums over the Fermi surface are at 300 K, without spin–orbit coupling. The plasma frequency is Drude's, unscreened. All electrons are taken to have one mean free path λ, which isn't calculated. Correlations that make electrons heavier are left out. The figures below failed a check, so they are only a guide, and aren't given as values.", "The plasma frequency is 0.21 eV in all directions. The root-mean-square velocity is 2.84 × 10⁵ m/s.", "The resistivity times λ is 3400 × 10⁻¹⁶ Ω m² in all directions. A product of over 999 isn't given as a value, since it is only rough, and the k-mesh's noise can make it far too low.", "With under 0.02 states per eV and atom at the Fermi level the sums are unsure, since the k-meshes may miss or misjudge such small pockets of carriers. The valence and conduction bands overlap by next to nothing, if at all, so the number of carriers depends strongly on the temperature.", "The remaining notes are on the crystal's structure and ground state.", "The ground state's bands, in r²SCAN, touch or overlap only slightly, and that functional can close a real gap."]}, "run_times": {"this_property": ["r²SCAN single point with band energies, 7 runs (3 atoms, 9×9×9 k-mesh): from 8 s (bands at 47 k-points) to 16 s (bands at 320 k-points) on 4 vCPUs, summing to 73 s.", "BoltzTraP2, band interpolation and Boltzmann transport, 4 runs (3 atoms, 3 bands): from 4 s (47 irreducible k-points) to 9 s (624 irreducible k-points) on 4 vCPUs (AMD EPYC), summing to 21 s.", "Together these used 6.3 vCPU-minutes."]}}